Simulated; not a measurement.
{"formula": "RbAgCoBr4", "space_group": "P2_1/m", "property": "orbital make-up of the electronic states", "method": {"name": "r²SCAN+U+rVV10 (U = 2.3 eV on Co), with Löwdin's projections of the states", "program": "our DFT code", "known_error": "In our tests on eleven compounds of Cr to Ni, VASP's U, which acts on other orbitals than our DFT code's, gave the d states 1 to 9 points more of the valence edge, in one made the lowest empty state another band's, and moved the d states' centre up by up to 0.4 eV and the anion's p down by up to 0.6 in the five where those were compared, while another choice of orbitals often changes a share by 10 to 60% of itself."}, "notes": ["Our DFT code projects the states on free atoms' orbitals, made orthogonal by Löwdin's method, and our own script averages over energy, so counts and shares are approximate.", "A shell's centre is the mean energy of the middle 80% of its filled states, over all its element's atoms, and its marks are the means around their 10% and 90% points. Its count includes its share of the bonds, so a formally empty shell has one too.", "Energies are from the valence-band top, and states are counted down to −12 eV, or −17 for Rb 4p and Br 4p. A shell may have gaps between its marks, so its centre is a mean and needn't be a level. Weight in a distant band can pull a mark far out, and the centre too.", "The U lowers the filled states of the shell that it acts on and raises the empty ones, so these figures depend on its size.", "The shares of the highest filled and the lowest empty state are means over any states that are degenerate with them. Those within 0.3 eV can differ, since a flatter band nearby can outweigh that state.", "The rest of the states lies in shells that aren't named, such as most elements' outer s, or in no orbital, as between the atoms. Most metals' empty p shells aren't projected on, so their neighbours' counts and shares take in part of that weight.", "These states are calculated without spin–orbit coupling, which would split Br 4p and Rb 4p.", "The remaining notes are on the crystal's structure and ground state.", "In our tests on five chlorides and bromides, the gap in r²SCAN with a U was up to 1.5 eV too narrow.", "r²SCAN+U+rVV10 can choose the wrong magnetic order, or give one to a crystal that really has none."], "caution": "The crystal's structure or ground state is in some doubt; see the notes after the results.", "structure": {"cell": {"a": 6.38, "b": 7.408, "c": 9.278, "beta": 107.21}, "sites": [["Rb", "2e", 0.2483, 0.25, 0.4295], ["Ag", "2e", 0.3342, 0.25, 0.9747], ["Co", "2e", 0.6974, 0.25, 0.817], ["Br", "2e", 0.842, 0.25, 0.6056], ["Br", "2e", 0.9701, 0.25, 0.0582], ["Br", "4f", 0.4425, -0.0018, 0.7815]], "relaxed_in": "r²SCAN+U+rVV10 (U = 2.3 eV on Co)", "starting_structure": "a calculated one from the Alexandria database"}, "values": {"filled_shells": {"Rb 4p": {"electrons_per_atom": 6.0, "centre_eV": -9.95, "lower_mark_eV": -10.0, "upper_mark_eV": -9.9}, "Ag 4d": {"electrons_per_atom": 9.9, "centre_eV": -2.0, "lower_mark_eV": -3.2, "upper_mark_eV": -0.5}, "Co 3d": {"electrons_per_atom": 7.3, "centre_eV": -3.55, "lower_mark_eV": -5.1, "upper_mark_eV": -1.1}, "Br 4p": {"electrons_per_atom": 5.6, "centre_eV": -2.04, "lower_mark_eV": -3.8, "upper_mark_eV": -0.5}}, "shares_within_0.3_eV_of_the_valence_band_top_percent": {"Br 4p": 62, "Ag 4d": 30, "Co 3d": 7, "the rest": 1}, "shares_within_0.3_eV_of_the_conduction_band_bottom_percent": {"Co 3d": 81, "Br 4p": 11, "Ag 4d": 1, "the rest": 7}, "shares_of_the_highest_filled_state_percent": {"Br 4p": 66, "Ag 4d": 31, "Co 3d": 2, "the rest": 1}, "shares_of_the_lowest_empty_state_percent": {"Co 3d": 77, "Br 4p": 11, "Ag 4d": 1, "the rest": 12}}, "ground_state": {"method": "r²SCAN+U+rVV10", "program": "our DFT code", "energy_above_hull_meV_per_atom": 28, "magnetic_order": "antiferromagnetic"}, "notes_on_the_results": {"notes": ["The highest energy at which Rb 4p holds most of the states is −9.90 eV, and the next band begins 4.75 eV above that.", "The remaining notes are on the crystal's structure and ground state.", "The electrons with a U may settle in several states, and this is the lowest that a search found in this cell."]}, "run_times": {"this_property": ["Our DFT code, r²SCAN+U+rVV10 single point with density of states (28 atoms, 3×3×3 k-mesh, 252-point k-mesh for the density of states, spin-polarised): 7.5 min on 16 vCPUs (Intel Xeon)."]}}